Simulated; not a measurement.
{"formula": "Zr2Ti5Co2Rh", "space_group": "P4/mbm", "property": "electric field gradients and quadrupole couplings", "method": {"name": "r²SCAN", "program": "dft", "known_error": "In our tests on 74 crystals, 83 quadrupole couplings of various elements lay typically 10% from the measured ones, and within 25% four times in five, though small ones can be far off."}, "notes": ["The gradients are for atoms at rest. Vzz is the tensor's principal value of largest size. A coupling is the size of eQVzz/h, for the isotope's tabulated quadrupole moment Q (Stone, IAEA, INDC(NDS)-0833, 2021). A site's number counts its element's sites in the structure's order.", "The remaining notes are on the crystal's structure and ground state.", "r²SCAN puts the magnetic metals Cr, Fe and Co too low in energy beside many of their compounds, so one that has been made can seem unstable, most of all where that element is among its competing phases."], "caution": "Some of these results are doubtful; see the notes after them.", "values": {"sites": {"Zr": {"Vzz_1e21_V_per_m2": -5.39, "asymmetry": 0.11, "isotope": "91Zr", "quadrupole_coupling_size_MHz": 22.9, "highest_NQR_line_MHz": 6.86}, "Ti1": {"Vzz_1e21_V_per_m2": -3.06, "asymmetry": 0.87, "isotope": "49Ti", "quadrupole_coupling_size_MHz": 18.3, "highest_NQR_line_MHz": 3.6}, "Ti2": {"Vzz_1e21_V_per_m2": 2.36, "asymmetry": 0.64, "isotope": "49Ti", "quadrupole_coupling_size_MHz": 14.1, "highest_NQR_line_MHz": 2.89}, "Co": {"Vzz_1e21_V_per_m2": 8.17, "asymmetry": 0.11, "Vzz_axis": "along c", "isotope": "59Co", "quadrupole_coupling_size_MHz": 83.0, "highest_NQR_line_MHz": 17.8}, "Rh": {"Vzz_1e21_V_per_m2": -0.91, "asymmetry": 0.0}}}, "structure": {"cell": {"a": 10.326, "c": 3.069}, "sites": [["Zr", "4g", 0.1777, 0.6777, 0], ["Ti", "2c", 0, 0.5, 0.5], ["Ti", "8j", 0.0588, 0.2044, 0.5], ["Co", "4g", 0.3712, 0.8712, 0], ["Rh", "2a", 0, 0, 0]], "relaxed_in": "r²SCAN", "starting_structure": "a calculated one from the Alexandria database"}, "ground_state": {"method": "r²SCAN", "program": "dft", "energy_above_hull_meV_per_atom": 57, "magnetic_order": "none"}, "notes_on_the_results": {"notes": ["By Löwdin's projections, Co's d orbitals hold 7.92 electrons, and dxy + dx²−y² − (dxz + dyz)/2 − dz² is 0.00, with z along the axis of Vzz. These counts move charge from anions to cations, so they compare only between sites with like neighbours, and to about 0.03 electron. A positive imbalance makes Vzz more positive, but uneven p orbitals, which aren't counted, often outweigh it.", "At Zr, Ti1, Ti2 and Rh, a coarser mesh of k-points may change the gradient by up to a quarter, or by 0.04 × 10²¹ V/m² where it is small.", "Where the asymmetry is near 1, Vzz's sign and axis say little."]}, "run_times": {"this_property": ["r²SCAN single point with electric field gradients, 2 runs (20 atoms): 30 s (256 k-points) and 46 s (600 k-points) on 16 vCPUs (Intel Xeon).", "r²SCAN single point (20 atoms, 256 k-points): 32 s on 16 vCPUs (Intel Xeon).", "Together these used 29 vCPU-minutes."]}}